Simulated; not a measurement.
{"series": "Ions by the loss of OiPr from GaMeₙ(OiPr), in the gas", "what_changes": "the number of Me ligands, n", "about": "These values are gathered from the members' own records, and the series may have further members that aren't given here. A pair of members is compared in the methods that have both. The methods disagree on it if two put it in opposite orders, each by more than any stated margin, and it's otherwise too close to tell if one is within that margin. Signs are counted likewise. A percentage is null where the mean size is within the margin. Agreement between methods doesn't show that they're right.", "quantities": [{"quantity": "the threshold at 0 K of dissociative attachment, with the electron on what is lost, in eV", "methods_and_checks": ["A threshold is the least energy that an electron has to bring for the parts at rest, with no barrier or resonance calculated, and a negative one means that the step gives out energy. Single points in PySCF, in a triple-zeta basis with diffuse functions (quadruple zeta for CCSD(T)), on ωB97X-D3(BJ) structures, with a shared spin–orbit shift and, unless the value is vertical, zero-point energy. A member may never have been made. Each ion has the lowest form that any start reached. Other isomers weren't searched for, and may lie lower. Thresholds of attachment aren't checked against measurements."], "members": [{"member": "e⁻ + Ga(OiPr) → Ga + OiPr⁻", "ωB97M-V": 2.37, "PBE0-D3(BJ)": 2.36, "r²SCAN-D4": 2.35, "B2GP-PLYP-D3(BJ)": 2.48, "CCSD(T)": 2.41}, {"member": "e⁻ + GaMe(OiPr) → GaMe + OiPr⁻", "ωB97M-V": 0.54, "PBE0-D3(BJ)": 0.68, "r²SCAN-D4": 0.77, "B2GP-PLYP-D3(BJ)": 0.69, "CCSD(T)": 0.6}, {"member": "e⁻ + GaMe2(OiPr) → GaMe2 + OiPr⁻", "ωB97M-V": 2.39, "PBE0-D3(BJ)": 2.32, "r²SCAN-D4": 2.27, "B2GP-PLYP-D3(BJ)": 2.45, "CCSD(T)": 2.49}], "agreement": {"margin": 0.05, "all methods": {"on_each_member's_sign": {"agree": 3, "disagree": 0}, "on_each_pair's_order": {"agree": 2, "disagree": 1}}, "PBE0-D3(BJ) against ωB97M-V": {"on_each_member's_sign": {"agree": 3, "disagree": 0}, "on_each_pair's_order": {"agree": 2, "disagree": 0, "too_close_to_tell": 1}, "mean_difference": 0.02, "mean_absolute_difference_as_percent_of_the_mean_size": 4.2, "mean_absolute_difference_in_changes_between_members_as_percent_of_their_mean_size": 11.4}, "r²SCAN-D4 against ωB97M-V": {"on_each_member's_sign": {"agree": 3, "disagree": 0}, "on_each_pair's_order": {"agree": 2, "disagree": 0, "too_close_to_tell": 1}, "mean_difference": 0.03, "mean_absolute_difference_as_percent_of_the_mean_size": 7.0, "mean_absolute_difference_in_changes_between_members_as_percent_of_their_mean_size": 18.9}, "B2GP-PLYP-D3(BJ) against ωB97M-V": {"on_each_member's_sign": {"agree": 3, "disagree": 0}, "on_each_pair's_order": {"agree": 2, "disagree": 0, "too_close_to_tell": 1}, "mean_difference": 0.107, "mean_absolute_difference_as_percent_of_the_mean_size": 6.0, "mean_absolute_difference_in_changes_between_members_as_percent_of_their_mean_size": 4.9}, "CCSD(T) against ωB97M-V": {"on_each_member's_sign": {"agree": 3, "disagree": 0}, "on_each_pair's_order": {"agree": 2, "disagree": 0, "too_close_to_tell": 1}, "mean_difference": 0.0667, "mean_absolute_difference_as_percent_of_the_mean_size": 3.8, "mean_absolute_difference_in_changes_between_members_as_percent_of_their_mean_size": 3.2}}}, {"quantity": "the threshold at 0 K of dissociative ionisation, in eV", "methods_and_checks": ["A threshold is the least energy that an electron has to bring for the parts at rest, with no barrier or resonance calculated, and a negative one means that the step gives out energy. Single points in PySCF, in a triple-zeta basis with diffuse functions (quadruple zeta for CCSD(T)), on ωB97X-D3(BJ) structures, with a shared spin–orbit shift and, unless the value is vertical, zero-point energy. A member may never have been made. Each ion has the lowest form that any start reached. Other isomers weren't searched for, and may lie lower. The check that follows covers only the members that are marked as within it. On 16 measured thresholds of dissociative ionisation (of halomethanes, three hydrides and three carbonyls), ωB97M-V is off by a mean of 0.25 eV (2.1%), which passes the limit of 3% that was set beforehand, as do its trends."], "members": [{"member": "e⁻ + Ga(OiPr) → Ga⁺ + OiPr + 2 e⁻", "ωB97M-V": 10.01, "PBE0-D3(BJ)": 10.02, "r²SCAN-D4": 10.19, "B2GP-PLYP-D3(BJ)": 10.2, "CCSD(T)": 10.21}, {"member": "e⁻ + GaMe(OiPr) → GaMe⁺ + OiPr + 2 e⁻", "ωB97M-V": 10.09, "PBE0-D3(BJ)": 10.03, "r²SCAN-D4": 10.16, "B2GP-PLYP-D3(BJ)": 10.22, "CCSD(T)": 10.31}, {"member": "e⁻ + GaMe2(OiPr) → GaMe2⁺ + OiPr + 2 e⁻", "ωB97M-V": 10.0, "PBE0-D3(BJ)": 9.85, "r²SCAN-D4": 9.94, "B2GP-PLYP-D3(BJ)": 10.1, "CCSD(T)": 10.27}], "agreement": {"margin": 0.05, "all methods": {"on_each_member's_sign": {"agree": 3, "disagree": 0}, "on_each_pair's_order": {"agree": 0, "disagree": 1, "too_close_to_tell": 2}}, "PBE0-D3(BJ) against ωB97M-V": {"on_each_member's_sign": {"agree": 3, "disagree": 0}, "on_each_pair's_order": {"agree": 1, "disagree": 0, "too_close_to_tell": 2}, "mean_difference": -0.0667, "mean_absolute_difference_as_percent_of_the_mean_size": 0.7, "mean_absolute_difference_in_changes_between_members_as_percent_of_their_mean_size": 177.8}, "r²SCAN-D4 against ωB97M-V": {"on_each_member's_sign": {"agree": 3, "disagree": 0}, "on_each_pair's_order": {"agree": 1, "disagree": 0, "too_close_to_tell": 2}, "mean_difference": 0.0633, "mean_absolute_difference_as_percent_of_the_mean_size": 1.0, "mean_absolute_difference_in_changes_between_members_as_percent_of_their_mean_size": 266.7}, "B2GP-PLYP-D3(BJ) against ωB97M-V": {"on_each_member's_sign": {"agree": 3, "disagree": 0}, "on_each_pair's_order": {"agree": 1, "disagree": 0, "too_close_to_tell": 2}, "mean_difference": 0.14, "mean_absolute_difference_as_percent_of_the_mean_size": 1.4, "mean_absolute_difference_in_changes_between_members_as_percent_of_their_mean_size": 100.0}, "CCSD(T) against ωB97M-V": {"on_each_member's_sign": {"agree": 3, "disagree": 0}, "on_each_pair's_order": {"agree": 1, "disagree": 0, "too_close_to_tell": 2}, "mean_difference": 0.23, "mean_absolute_difference_as_percent_of_the_mean_size": 2.3, "mean_absolute_difference_in_changes_between_members_as_percent_of_their_mean_size": 77.8}}}, {"quantity": "the threshold at 0 K of dissociative attachment, with the electron on what remains, in eV", "methods_and_checks": ["A threshold is the least energy that an electron has to bring for the parts at rest, with no barrier or resonance calculated, and a negative one means that the step gives out energy. Single points in PySCF, in a triple-zeta basis with diffuse functions (quadruple zeta for CCSD(T)), on ωB97X-D3(BJ) structures, with a shared spin–orbit shift and, unless the value is vertical, zero-point energy. A member may never have been made. Each ion has the lowest form that any start reached. Other isomers weren't searched for, and may lie lower. Thresholds of attachment aren't checked against measurements."], "members": [{"member": "e⁻ + Ga(OiPr) → Ga⁻ + OiPr", "note": "One determinant may give only part of the spin–orbit lowering of the free Ga⁻, so thresholds that produce it may be too high.", "ωB97M-V": 3.92, "PBE0-D3(BJ)": 3.65, "r²SCAN-D4": 3.61, "B2GP-PLYP-D3(BJ)": 4.08, "CCSD(T)": 3.98}, {"member": "e⁻ + GaMe2(OiPr) → GaMe2⁻ + OiPr", "ωB97M-V": 3.13, "PBE0-D3(BJ)": 3.06, "r²SCAN-D4": 3.05, "B2GP-PLYP-D3(BJ)": 3.3, "CCSD(T)": 3.27}], "agreement": {"margin": 0.05, "all methods": {"on_each_member's_sign": {"agree": 2, "disagree": 0}, "on_each_pair's_order": {"agree": 1, "disagree": 0}}, "PBE0-D3(BJ) against ωB97M-V": {"on_each_member's_sign": {"agree": 2, "disagree": 0}, "on_each_pair's_order": {"agree": 1, "disagree": 0}, "mean_difference": -0.17, "mean_absolute_difference_as_percent_of_the_mean_size": 4.8, "mean_absolute_difference_in_changes_between_members_as_percent_of_their_mean_size": 25.3}, "r²SCAN-D4 against ωB97M-V": {"on_each_member's_sign": {"agree": 2, "disagree": 0}, "on_each_pair's_order": {"agree": 1, "disagree": 0}, "mean_difference": -0.195, "mean_absolute_difference_as_percent_of_the_mean_size": 5.5, "mean_absolute_difference_in_changes_between_members_as_percent_of_their_mean_size": 29.1}, "B2GP-PLYP-D3(BJ) against ωB97M-V": {"on_each_member's_sign": {"agree": 2, "disagree": 0}, "on_each_pair's_order": {"agree": 1, "disagree": 0}, "mean_difference": 0.165, "mean_absolute_difference_as_percent_of_the_mean_size": 4.7, "mean_absolute_difference_in_changes_between_members_as_percent_of_their_mean_size": 1.3}, "CCSD(T) against ωB97M-V": {"on_each_member's_sign": {"agree": 2, "disagree": 0}, "on_each_pair's_order": {"agree": 1, "disagree": 0}, "mean_difference": 0.1, "mean_absolute_difference_as_percent_of_the_mean_size": 2.8, "mean_absolute_difference_in_changes_between_members_as_percent_of_their_mean_size": 10.1}}}]}